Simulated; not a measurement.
{"material": "amorphous In₈₅Sn₁₅ oxide", "nominal_atomic_percent": {"In": 33.01, "O": 61.17, "Sn": 5.83}, "how_its_cells_were_made": "The learned potential PET-MAD-S 1.6 cooled 6 melts of about 103 atoms (starting temperature 3000 to 3500 K) at 72 to 210 K/ps, with its pressure corrected to DFT's, to 45% of their starting temperature, and then to 300 K in a few ps. VASP, in r²SCAN+rVV10 without spin, then relaxed each glass's atoms and volume at 0 K. Springs kept the hot anions from pairing. So fast a quench leaves more disorder than a real glass has, and the composition may really crystallise or unmix.", "cell": "Number 6 of 6. One cell's values scatter about the glass's.", "atoms_in_the_cell": {"In": 34, "O": 63, "Sn": 6}, "structure": {"method": "A learned potential's quench, last relaxed in r²SCAN+rVV10 by our DFT code.", "cubic_cell_side_angstrom": 11.03, "positions_angstrom": {"In": [[0.42, 2.58, 5.51], [7.28, 1.09, 9.31], [0.02, 5.86, 10.85], [0.74, 8.45, 1.34], [3.94, 6.36, 3.03], [6.03, 1.09, 1.51], [8.52, 0.82, 4.55], [0.62, 10.88, 10.27], [1.89, 5.89, 6.0], [7.72, 4.18, 3.2], [2.79, 3.63, 8.39], [9.91, 6.14, 6.21], [0.59, 4.68, 2.84], [2.43, 0.16, 7.06], [4.86, 6.51, 8.14], [7.35, 7.1, 0.6], [8.98, 10.4, 1.29], [9.45, 2.85, 0.69], [3.8, 8.52, 5.63], [3.96, 3.73, 4.8], [1.49, 8.14, 8.22], [9.19, 7.21, 3.23], [9.26, 8.68, 9.3], [7.69, 3.63, 6.48], [7.92, 6.01, 8.7], [5.53, 0.92, 6.63], [3.25, 6.49, 10.89], [0.32, 9.41, 4.85], [5.92, 3.96, 0.03], [0.69, 0.7, 2.51], [7.65, 9.15, 6.48], [3.57, 9.65, 1.79], [6.58, 9.22, 3.12], [6.45, 6.55, 5.22]], "O": [[2.63, 7.1, 4.53], [2.82, 2.54, 10.42], [5.73, 8.01, 6.68], [7.19, 2.96, 1.46], [10.76, 3.9, 10.34], [0.65, 0.6, 6.26], [0.51, 6.43, 7.47], [1.8, 9.23, 6.31], [8.37, 10.49, 8.26], [1.2, 2.69, 2.02], [5.13, 2.03, 4.87], [10.77, 9.7, 2.84], [6.67, 2.26, 7.66], [2.43, 10.72, 9.12], [7.57, 6.07, 2.39], [5.67, 8.5, 1.16], [7.22, 10.87, 0.04], [2.75, 4.57, 3.21], [4.44, 10.75, 0.23], [2.85, 7.7, 1.65], [7.24, 8.26, 9.76], [10.6, 7.44, 4.73], [5.03, 10.7, 2.91], [10.43, 1.49, 3.98], [4.03, 10.68, 5.77], [8.73, 7.57, 7.46], [9.25, 6.69, 10.25], [4.42, 7.89, 9.76], [2.32, 10.6, 3.46], [1.35, 7.45, 10.26], [2.44, 2.16, 4.88], [6.62, 5.65, 10.26], [5.58, 2.04, 10.47], [9.68, 4.12, 2.28], [6.92, 10.84, 5.56], [8.5, 2.7, 9.81], [5.47, 10.83, 8.78], [9.5, 2.11, 6.83], [4.42, 4.95, 1.12], [10.29, 0.95, 0.87], [3.14, 7.28, 7.3], [4.13, 2.05, 2.19], [7.66, 0.13, 2.75], [3.86, 5.11, 9.38], [10.73, 1.18, 9.02], [9.17, 4.64, 7.69], [0.34, 4.66, 4.99], [3.72, 1.75, 7.83], [10.29, 9.36, 11.01], [7.73, 8.15, 4.57], [0.9, 3.36, 7.58], [10.98, 9.58, 8.42], [10.86, 6.63, 1.89], [8.29, 8.54, 1.86], [5.05, 7.96, 3.92], [6.46, 5.41, 7.23], [1.79, 5.09, 0.74], [5.43, 5.09, 4.11], [7.73, 2.73, 4.63], [9.53, 10.17, 5.71], [8.28, 5.39, 5.07], [1.69, 10.35, 0.93], [3.41, 4.59, 6.59]], "Sn": [[10.08, 0.16, 7.39], [10.2, 3.1, 8.6], [2.9, 3.45, 1.3], [5.7, 9.39, 10.32], [3.94, 0.97, 9.74], [3.75, 0.87, 4.0]]}}, "density": {"method": "The volume that VASP's r²SCAN+rVV10 gave after the learned potential's quench.", "known_error": "It was 4% from the measured density (root mean square) in 45 oxide glasses and dense films.", "g_per_cm3": 6.96}, "thermal_conductivity": {"method": "Calculated by the harmonic theory of Allen and Feldman, in r²SCAN+rVV10 without spin, by our plane-wave PAW DFT code. That relaxed the cell's atoms again at its volume, to 0.003 eV/Å, and found its force constants by perturbation theory, at 500 eV and Γ. They were interpolated to 4×4×4 wavevectors, with the long-ranged forces of the Born charges. A mode's diffusivity sums its couplings to the others by the heat flux, and we gave that sum's delta function a Gaussian's standard deviation of 1 meV, which is four spacings of the lower half of the modes. The modes have Bose–Einstein statistics, and the structure is frozen at every temperature. Anharmonicity, the long free paths of sound waves, any electrons' heat and a film's interfaces are left out.", "known_error": "It usually reads low, and it failed its check on films. For about 55 bulk oxide glasses at room temperature, it gave a median 0.8 of the measured value, and 0.65 to 1.1 for eight in ten. About a quarter of those were measured as diffusivities, which we multiplied by our own heat capacities. For 19 oxide and nitride films the median was 0.8 too, but that range was 0.5 to 1.6, and it predicted the changes between one laboratory's films no better than assuming none. In–Zn and In–Ga–Zn oxides read 0.45 to 0.75, and no oxide of Hf or Zr could be checked. Other temperatures are nearly unchecked, and the cold values can be much lower still, as Si₃N₄'s was at 100 K.", "at_300_k_w_per_m_k": 0.783, "along_x_y_and_z_at_300_k_w_per_m_k": [0.759, 0.79, 0.799], "by_temperature_w_per_m_k": {"100 K": 0.434, "150 K": 0.573, "200 K": 0.67, "250 K": 0.737, "300 K": 0.783, "400 K": 0.838, "500 K": 0.867, "600 K": 0.885}}, "dielectric_response": {"method": "Perturbation theory in r²SCAN+rVV10 by our DFT code, on a shifted 2×2×2 mesh, with the ions' part from the harmonic modes at Γ. One soft mode can dominate that part in a cell.", "known_error": "These weren't themselves checked against measurements. In 356 oxide cells both constants were a median 2% above those of a method in VASP, whose static constant erred by about 25% against measured oxides. That one was 1.6 to 1.8 times too high for five of nine films with much La or Zr, and only 0.4 to 0.6 of the four highest measured constants, those of Nb₂O₅, SrTa₂O₆, LaLuO₃ and a bismuth borate.", "electronic_dielectric_constant": 4.48, "static_dielectric_constant": 15.5, "mean_born_charges_e": {"In": 3.3, "O": -2.16, "Sn": 4.02}}, "notes_on_the_results": {"remarks": ["2 of the 6 melts showed Bragg peaks at first, and ended amorphous only when cooled again, faster."]}, "run_times": ["r²SCAN+rVV10 relaxation, perturbation theory with a field and Allen–Feldman sums in our DFT code (103 atoms): 705 s on 16 vCPUs (AMD EPYC)."]}